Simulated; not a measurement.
{"material": "amorphous SiO₂/largely crystalline HfO₂ with an oxide layer of 75% Sc and 25% Ti", "family": "dipole layers between amorphous silica and largely crystalline hafnia", "design": {"dopant": "Ti", "codopant": "Sc", "share": 75}, "added_cations_1e14_per_cm2": {"Sc": 5.44, "Ti": 1.81}, "method": "Learned potentials made this structure. NEP89 quenched the two films, and PET-MAD relaxed them, and then, with every mass set to 25 u, melted the middle of the stack at 5000 K, held it at 3200 K for 4.5 ps, cooled it to 1400 K in 9 ps and then to 100 K, and relaxed it. r²SCAN at 500 eV (PAW, Γ point, dipole correction) then relaxed it for up to 12 steps, towards 0.12 eV/Å. Atoms tagged 0 stayed where the potentials put them, and those tagged 2 moved as one body. The undoped stacks' and crystalline oxides' values were calculated beforehand in the DFT code, with the same PAW files. A threshold shift is the vacuum step of a blank, which is the same stack with a layer of HfO₂, less this stack's.", "check_against_measurements": "This method missed its check: for six elements, differences between mean shifts were 0.32 V off, where 0.25 was allowed and predicting no change gives 0.44. That supports a large change's direction, and not its size. The other quantities are unchecked. Measured with Sc alone, in other stacks: −0.05 V for a whole film of its oxide, with fixed charge taken out (Adachi et al., ECS Transactions 11(4), 157, 2007). Measured with Ti alone, in other stacks: about +0.25 V for 1 nm of its oxide (Maeng et al., Applied Physics Letters 96, 082905, 2010).", "limits": "There is no silicon channel, gate metal or fixed charge, and the layer was put at the interface by hand. The potentials have no explicit long-range electrostatics. PET-MAD's energies favour large dipoles more than r²SCAN's do, so it probably exaggerates differences between layers. The slab's free faces can set its gap. The melt's height is fixed by an assumed volume for each oxide, which the added thickness mostly repeats.", "note": "This is one small glass. Its step scatters from glass to glass by 0.6 to 1.2 V, depending on the layer, so only the mean of many is a prediction. A state's shares are as the DFT code divides it among the atoms, and another division would give other shares.", "zero_of_the_shifts": "The blank only adds HfO₂ to HfO₂, which should shift nothing, yet its vacuum step lies 0.26 ± 0.05 V from that of the stack with no layer, for an unknown cause. So the zero of these shifts is unsure by about that much, and those from the blank were mostly more negative than the measured ones. This layer's mean shift is negative from the blank and positive from the stack with no layer, so the calculation doesn't show which way it moves a threshold.", "threshold_shift_of_all_cells_V": {"mean": -0.134, "standard_error": 0.06, "cells": 128, "mean_from_the_stack_with_no_layer": 0.131}, "r2SCAN": {"vacuum_step_hafnia_less_silica_eV": -1.551, "slab_gap_eV": 3.234, "highest_filled_state_shares": {"O": 0.95, "Si": 0.03, "Hf": 0.0, "Sc": 0.01, "Ti": 0.01}, "lowest_empty_state_shares": {"O": 0.2, "Si": 0.01, "Hf": 0.04, "Sc": 0.01, "Ti": 0.74}, "threshold_shift_V": 0.007, "largest_force_left_eV_per_angstrom": 0.108, "dopants": {"Sc": {"effective_coordination_number": 4.71, "oxygen_bond_angstrom": 2.061, "share_of_its_oxygens_on_Si": 0.54, "share_of_its_oxygens_on_Hf": 0.54}, "Ti": {"effective_coordination_number": 4.5, "oxygen_bond_angstrom": 1.883, "share_of_its_oxygens_on_Si": 0.7, "share_of_its_oxygens_on_Hf": 0.4}}, "Si_O_Si_bridges": 38, "oxygens_on_one_Si": 20, "O_O_bonds": 0}, "structure_from_the_learned_potentials": {"cell_angstrom": [10.5, 10.5, 29.0], "elements": "O Si Si Si O O O Si O O O O O O O Si O O Si Si O O Si O O Si O O Si O Si O Si O Si O O O Si O O O O O Si Si O O O Si O O O O Si O O Si O O O O O Si O Si O Si Si Si O O O O O Hf O Hf O O Hf Hf Hf Hf Hf O O O Hf O O O O Hf O Hf O O O O O O O O O O O O O Hf O Hf Hf O Hf Hf O O O O Hf Hf O O O Hf O O Hf O Hf Hf Hf O O O Hf O O O O Hf O O O O O O Sc Sc O O O O Sc O O Sc O O O Sc Sc Ti Ti", "tags": "111010100110101011000100100011101000011111101111011010101000010100111010111121111111212121222221221212221222122122211111211122211122221122122121111111111111111111111", "positions_angstrom": [[7.648, 10.286, 11.113], [6.289, 10.127, 10.247], [4.078, 0.093, 12.204], [6.634, 8.382, 7.62], [5.028, 5.874, 16.066], [3.826, 2.789, 8.935], [7.403, 8.002, 12.217], [9.465, 2.589, 8.388], [0.504, 2.255, 7.924], [2.029, 3.688, 15.831], [1.539, 7.871, 10.557], [0.215, 10.23, 7.882], [5.051, 9.646, 11.247], [9.564, 5.928, 6.2], [3.817, 1.466, 11.357], [0.152, 10.073, 6.246], [10.246, 4.287, 12.742], [7.084, 5.441, 11.556], [8.408, 1.641, 5.951], [4.251, 2.934, 7.395], [5.741, 6.997, 7.622], [2.719, 9.84, 12.631], [5.97, 5.375, 7.543], [7.142, 5.053, 6.479], [4.672, 6.074, 10.719], [5.689, 0.572, 6.213], [8.088, 7.968, 7.077], [10.138, 7.206, 8.511], [0.174, 2.014, 10.902], [2.118, 5.315, 11.99], [5.861, 5.009, 10.542], [8.391, 1.663, 7.586], [4.713, 2.227, 10.218], [6.766, 9.087, 9.062], [2.854, 0.858, 6.259], [1.548, 0.157, 5.587], [4.211, 0.313, 5.543], [1.046, 0.8, 10.146], [0.09, 7.281, 10.054], [8.915, 4.914, 19.517], [5.809, 1.096, 9.749], [9.53, 9.72, 12.865], [1.036, 3.349, 10.749], [4.683, 4.481, 7.096], [8.511, 9.103, 11.807], [6.189, 9.228, 16.149], [5.324, 0.131, 16.217], [9.344, 2.23, 9.976], [3.076, 2.492, 6.334], [0.732, 7.675, 14.862], [10.394, 5.78, 10.597], [6.43, 4.784, 8.979], [9.608, 8.414, 10.759], [9.149, 4.119, 7.991], [7.421, 6.478, 12.758], [2.651, 0.53, 7.869], [4.728, 0.388, 13.7], [9.586, 7.378, 6.978], [9.504, 0.503, 5.552], [8.792, 3.213, 5.552], [6.974, 1.133, 5.362], [5.428, 3.476, 10.946], [6.045, 9.573, 6.707], [4.975, 6.784, 14.709], [5.433, 1.809, 7.25], [8.686, 4.574, 6.498], [10.45, 1.517, 12.43], [9.598, 1.553, 13.846], [0.714, 4.74, 11.548], [1.196, 0.878, 8.503], [10.145, 2.871, 14.711], [10.424, 8.464, 6.08], [8.359, 2.473, 19.938], [1.524, 2.453, 20.079], [0.666, 6.049, 15.199], [1.692, 8.477, 18.052], [10.206, 1.215, 21.822], [3.24, 3.621, 19.528], [5.633, 10.431, 19.169], [8.486, 7.58, 19.957], [3.39, 9.973, 15.462], [10.206, 6.495, 19.461], [10.273, 0.012, 19.506], [7.152, 1.235, 18.7], [6.706, 4.994, 23.211], [3.549, 4.503, 17.723], [4.958, 8.946, 23.575], [4.921, 4.91, 19.78], [4.958, 7.578, 22.105], [1.24, 4.931, 19.344], [3.202, 3.744, 21.625], [6.706, 6.462, 21.816], [10.21, 3.743, 21.628], [10.206, 4.993, 23.214], [3.204, 1.214, 21.82], [0.688, 2.255, 16.292], [4.953, 3.697, 23.576], [1.459, 8.943, 23.577], [8.334, 4.601, 15.43], [10.205, 6.462, 21.821], [4.699, 2.219, 20.022], [1.458, 3.696, 23.588], [1.455, 0.886, 23.638], [8.456, 0.889, 23.636], [3.307, 9.748, 17.544], [8.452, 6.141, 23.634], [6.713, 3.742, 21.628], [4.957, 0.887, 23.63], [0.294, 6.899, 17.662], [4.957, 2.328, 22.104], [6.714, 8.991, 21.622], [10.318, 3.371, 19.319], [1.456, 7.578, 22.102], [1.455, 6.139, 23.635], [8.457, 7.58, 22.103], [4.74, 6.252, 18.242], [0.045, 3.868, 17.364], [8.862, 6.272, 13.442], [6.659, 3.098, 18.008], [1.234, 7.694, 19.958], [10.206, 10.24, 23.208], [3.613, 0.459, 19.236], [1.762, 10.143, 19.501], [2.925, 6.954, 17.733], [3.208, 6.463, 21.82], [6.708, 10.243, 23.207], [10.208, 8.992, 21.621], [10.405, 1.555, 18.262], [6.951, 4.337, 19.545], [8.26, 10.279, 19.666], [1.455, 2.33, 22.111], [8.458, 2.332, 22.109], [3.205, 10.239, 23.207], [8.461, 3.697, 23.586], [3.768, 6.839, 13.707], [9.828, 8.32, 15.395], [3.205, 4.992, 23.212], [6.71, 1.214, 21.817], [5.154, 7.614, 19.807], [4.958, 6.14, 23.638], [8.46, 8.946, 23.578], [6.82, 8.694, 19.487], [3.205, 8.991, 21.62], [5.543, 2.924, 15.436], [7.998, 0.625, 17.082], [6.7, 5.667, 18.045], [10.152, 0.561, 15.141], [5.033, 8.353, 15.337], [6.652, 4.476, 16.294], [0.858, 9.281, 12.018], [8.014, 1.589, 13.763], [6.602, 8.447, 17.484], [3.144, 2.002, 18.091], [6.349, 6.349, 13.978], [6.328, 1.241, 14.676], [7.445, 9.559, 15.195], [2.462, 1.169, 15.666], [1.581, 5.32, 17.098], [1.872, 8.551, 15.738], [10.255, 9.486, 17.788], [1.04, 7.849, 13.311], [3.173, 6.845, 11.789], [3.719, 2.874, 16.335], [9.146, 9.82, 16.103], [9.741, 4.979, 14.37]]}, "structure_after_r2SCAN": {"cell_angstrom": [10.5, 10.5, 29.0], "elements": "O Si Si Si O O O Si O O O O O O O Si O O Si Si O O Si O O Si O O Si O Si O Si O Si O O O Si O O O O O Si Si O O O Si O O O O Si O O Si O O O O O Si O Si O Si Si Si O O O O O Hf O Hf O O Hf Hf Hf Hf Hf O O O Hf O O O O Hf O Hf O O O O O O O O O O O O O Hf O Hf Hf O Hf Hf O O O O Hf Hf O O O Hf O O Hf O Hf Hf Hf O O O Hf O O O O Hf O O O O O O Sc Sc O O O O Sc O O Sc O O O Sc Sc Ti Ti", "tags": "111010100110101011000100100011101000011111101111011010101000010100111010111121111111212121222221221212221222122122211111211122211122221122122121111111111111111111111", "positions_angstrom": [[7.684, 10.279, 11.093], [6.327, 10.145, 10.221], [4.173, 0.096, 12.147], [6.634, 8.382, 7.62], [5.189, 5.813, 15.852], [3.826, 2.789, 8.935], [7.559, 7.957, 12.145], [9.465, 2.589, 8.388], [0.504, 2.255, 7.924], [2.25, 3.604, 15.505], [1.648, 7.966, 10.417], [0.215, 10.23, 7.882], [5.069, 9.626, 11.164], [9.564, 5.928, 6.2], [3.816, 1.447, 11.314], [0.152, 10.073, 6.246], [10.389, 4.148, 12.526], [7.205, 5.392, 11.447], [8.408, 1.641, 5.951], [4.251, 2.934, 7.395], [5.741, 6.997, 7.622], [2.863, 9.83, 12.724], [5.97, 5.375, 7.543], [7.142, 5.053, 6.479], [4.778, 6.139, 10.69], [5.689, 0.572, 6.213], [8.088, 7.968, 7.077], [10.138, 7.206, 8.511], [0.291, 2.04, 10.84], [2.281, 5.262, 11.865], [5.904, 5.015, 10.528], [8.391, 1.663, 7.586], [4.726, 2.247, 10.21], [6.766, 9.087, 9.062], [2.854, 0.858, 6.259], [1.548, 0.157, 5.587], [4.211, 0.313, 5.543], [1.111, 0.768, 10.124], [0.199, 7.325, 10.003], [9.154, 4.779, 19.204], [5.854, 1.132, 9.764], [9.632, 9.773, 12.777], [1.181, 3.337, 10.554], [4.683, 4.481, 7.096], [8.601, 9.116, 11.745], [6.386, 9.177, 15.875], [5.514, 0.062, 16.004], [9.409, 2.234, 9.986], [3.076, 2.492, 6.334], [0.889, 7.591, 14.596], [10.559, 5.819, 10.538], [6.43, 4.784, 8.979], [9.725, 8.456, 10.717], [9.149, 4.119, 7.991], [7.61, 6.413, 12.63], [2.651, 0.53, 7.869], [4.95, 0.38, 13.554], [9.586, 7.378, 6.978], [9.504, 0.503, 5.552], [8.792, 3.213, 5.552], [6.974, 1.133, 5.362], [5.404, 3.508, 10.95], [6.045, 9.573, 6.707], [5.148, 6.727, 14.515], [5.433, 1.809, 7.25], [8.686, 4.574, 6.498], [10.717, 1.442, 12.338], [9.786, 1.439, 13.697], [0.88, 4.712, 11.393], [1.196, 0.878, 8.503], [10.327, 2.772, 14.54], [10.424, 8.464, 6.08], [8.6, 2.328, 19.62], [1.766, 2.296, 19.75], [0.88, 5.965, 14.902], [1.902, 8.36, 17.732], [10.453, 1.06, 21.484], [3.466, 3.477, 19.197], [5.834, 10.268, 18.866], [8.732, 7.447, 19.632], [3.572, 9.879, 15.107], [10.447, 6.361, 19.13], [10.482, -0.113, 19.208], [7.319, 1.135, 18.42], [6.953, 4.839, 22.873], [3.782, 4.373, 17.415], [5.204, 8.791, 23.237], [5.136, 4.772, 19.496], [5.204, 7.423, 21.767], [1.487, 4.799, 19.051], [3.449, 3.588, 21.287], [6.953, 6.306, 21.478], [10.456, 3.588, 21.29], [10.452, 4.837, 22.876], [3.451, 1.059, 21.482], [0.948, 2.136, 16.044], [5.2, 3.541, 23.238], [1.706, 8.787, 23.239], [8.568, 4.522, 15.256], [10.452, 6.307, 21.483], [4.95, 2.067, 19.671], [1.705, 3.54, 23.25], [1.702, 0.73, 23.3], [8.703, 0.734, 23.298], [3.5, 9.626, 17.216], [8.699, 5.985, 23.296], [6.96, 3.586, 21.29], [5.204, 0.732, 23.292], [0.518, 6.778, 17.337], [5.203, 2.173, 21.766], [6.96, 8.836, 21.284], [10.552, 3.243, 19.011], [1.702, 7.422, 21.764], [1.702, 5.984, 23.297], [8.704, 7.424, 21.765], [4.933, 6.127, 17.993], [0.32, 3.77, 17.08], [9.065, 6.168, 13.25], [6.897, 3.021, 17.716], [1.476, 7.548, 19.634], [10.453, 10.084, 22.87], [3.82, 0.318, 18.872], [1.966, 10.004, 19.176], [3.138, 6.843, 17.442], [3.455, 6.308, 21.482], [6.955, 10.087, 22.869], [10.455, 8.836, 21.283], [10.626, 1.431, 17.959], [7.184, 4.244, 19.241], [8.461, 10.159, 19.329], [1.702, 2.175, 21.773], [8.705, 2.177, 21.771], [3.452, 10.084, 22.869], [8.708, 3.542, 23.248], [3.915, 6.809, 13.551], [9.969, 8.204, 15.128], [3.452, 4.836, 22.874], [6.956, 1.058, 21.479], [5.394, 7.49, 19.504], [5.205, 5.984, 23.3], [8.706, 8.79, 23.24], [7.068, 8.562, 19.156], [3.452, 8.836, 21.282], [5.775, 2.884, 15.181], [8.15, 0.578, 16.772], [6.912, 5.611, 17.785], [10.371, 0.458, 14.97], [5.232, 8.303, 15.081], [6.843, 4.434, 16.022], [0.959, 9.381, 11.897], [8.216, 1.573, 13.564], [6.899, 8.365, 17.153], [3.343, 1.884, 17.755], [6.541, 6.254, 13.846], [6.592, 1.181, 14.54], [7.623, 9.526, 14.895], [2.679, 1.08, 15.364], [1.837, 5.208, 16.781], [2.026, 8.465, 15.455], [10.423, 9.353, 17.505], [1.174, 7.812, 13.04], [3.221, 6.878, 11.682], [3.932, 2.775, 15.995], [9.317, 9.702, 15.868], [9.948, 4.854, 14.173]]}, "run_times": ["melt and quench of 2 cells with the learned potential PET-MAD, 64 runs (165 atoms): 2,443 to 5,454 s each on 4 vCPUs (AMD EPYC, Intel Xeon).", "r²SCAN relaxation, 128 runs (165 atoms): 82 to 1,142 s each on 16 vCPUs (AMD EPYC, Intel Xeon).", "HSE06 single point, 4 runs (165 atoms): 401 to 666 s each on 16 vCPUs (AMD EPYC)."]}